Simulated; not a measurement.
{"formula": "ZnSnSbAs", "space_group": "Cc", "property": "point defect", "of": {"defect": "As on Sb's site"}, "method": {"name": "r²SCAN+rVV10 supercell at one k-point, searched from several starting structures in PBEsol, corrected for its size, and set against HSE06's band edges", "program": "VASP 6.6.1, with our DFT code for the band edges and the permittivity, and pydefect 0.10.1 for the correction"}, "notes": ["An electron that might trap itself beside it wasn't sought. Only the nearest neighbours are listed, so longer bonds may be left out.", "The remaining notes are on the crystal's structure and ground state.", "The ground state's two gaps alone don't show whether spin–orbit coupling has inverted the bands.", "With spin–orbit coupling a gap in r²SCAN+rVV10 is usually too narrow, unless the bands are inverted, so it needn't be nearer the real one than the gap without."], "caution": "Some of these results are doubtful; see the notes after them.", "values": {"host_band_gap_eV": 0.51, "stable_charges": [0], "transition_levels": [], "formation_energy_with_fermi_level_at_valence_band_top_eV": {"0": 0.03}, "formation_energy_with_fermi_level_in_mid_gap_eV": 0.03, "growth_for_these_energies": {"favours_the_defect": "most", "chemical_potentials_from_elements_at_0_K_eV": {"As": -0.33, "Sb": 0.0}, "in_equilibrium_with": ["the phases into which the crystal would decompose, in its place", "solid ZnSnAs₂ from the Materials Project", "solid ZnSnSb₂ from the Materials Project"]}}, "structure": {"cell": {"a": 8.575, "b": 8.574, "c": 7.418, "beta": 125.18}, "sites": [["Zn", "4a", 0, 0.1393, 0], ["Sn", "4a", 0.025, 0.3851, 0.5], ["Sb", "4a", 0.1249, 0.1114, 0.7507], ["As", "4a", 0.1498, 0.3632, 0.2494]], "relaxed_in": "r²SCAN+rVV10", "starting_structure": "a calculated one from the Open Quantum Materials Database"}, "ground_state": {"method": "r²SCAN+rVV10", "program": "our DFT code", "energy_above_hull_meV_per_atom": 12, "magnetic_order": "none"}, "notes_on_the_results": {"notes": ["Charges from +2 to −2 were calculated, in a supercell of 48 atoms whose images lie 11.3 Å apart. There, at one mean-value k-point, away from Γ, VASP relaxed 13 defect structures with PBEsol, and then, with r²SCAN+rVV10, the best at each charge that the defect held. A relaxation stops, often at its first step in the second functional, once it is predicted to gain under 4 meV more in the first or 8 meV in the second, and that gain is counted. One that runs out of steps may have up to 50 meV left. The size correction (after Kumagai and Oba) uses a static permittivity of 14.4 to 17.0 by axis, from our DFT code's perturbation theory with r²SCAN. That functional gives this crystal a direct gap of only 0.19 eV, so the permittivity is a rough one, from a coarse k-mesh that avoids the points of high symmetry.", "Aligned by the mean electrostatic potential, HSE06's valence-band top lies 0.14 eV below r²SCAN+rVV10's, and its conduction-band bottom 0.20 eV above r²SCAN+rVV10's, whose gap is 0.17 eV with the supercell's settings. These values leave out spin–orbit coupling, which narrows the ground state's gap by 0.11 eV. Unless it is said below, a deep level stays put while those edges move, so its depth changes by that edge's shift.", "The defect is neutral at every Fermi level, with no level in the gap.", "At a charge of 0, it has 2 Zn at 2.49 Å and 2 Sn at 2.66 Å, where Sb had 2 Zn at 2.63 Å and 2 Sn at 2.81 Å.", "These energies put the crystal 12 meV per atom above its competing phases of other formulas, which is within the functional's error, so it is taken as level with them, which narrows the chemical potentials' range or fixes them.", "The remaining notes are on the crystal's structure and ground state.", "In r²SCAN+rVV10, a gap as narrow as this crystal's is often half the real one, or less."], "on_the_method": {"known_error": "This sort of defect wasn't checked systematically, but donors' levels deeper than 0.1 eV were 0.4 eV from measured ones on average, and anion vacancies' 0.6 eV; formation energies were 0.5 eV off for Schottky and Frenkel pairs, nearly all in halides, and a like calculation of neutral oxygen vacancies was 0.8 eV off."}}, "run_times": {"this_property": ["Our DFT code, r²SCAN single point, 2 runs (8 atoms): 11 s (45 k-points) and 29 s (180 k-points) on 4 vCPUs (AMD EPYC).", "Our DFT code, r²SCAN single point with band energies (8 atoms, 5×5×5 k-mesh, bands at 194 k-points): 17 s on 16 vCPUs (AMD EPYC).", "Our DFT code, r²SCAN single point with band energies, 2 runs (8 atoms, 5×5×5 k-mesh): 19 s (bands at 5 k-points) and 26 s (bands at 20 k-points) on 4 vCPUs (AMD EPYC).", "Our DFT code, HSE06 single point with band energies, 2 runs (8 atoms, 75 k-points): 2.2 min (bands at 3 k-points) and 3.0 min (bands at 5 k-points) on 16 vCPUs (AMD EPYC).", "Our DFT code, r²SCAN single point with band energies (8 atoms, 75 k-points, bands at 4 k-points): 13 s on 4 vCPUs (AMD EPYC).", "Our DFT code, r²SCAN DFPT permittivity and Born charges with their ground state (8 atoms, 36 k-points): 1.9 min on 16 vCPUs (AMD EPYC).", "Our DFT code, r²SCAN DFPT Γ-point phonons with their ground state (8 atoms, 36 k-points): 28 s on 16 vCPUs (AMD EPYC).", "pydefect, finite-size charge corrections, 11 runs: 2 to 3 s each on 4 vCPUs (AMD EPYC), summing to 23 s.", "Its runs, timed or not, include those on the perfect crystal, and any on an element, but not those behind its hull of competing phases."]}}